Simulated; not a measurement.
{"formula": "Co8O2(AsO6)(AsO4)2", "space_group": "C2/m", "property": "electric field gradients and quadrupole couplings", "method": {"name": "r²SCAN+U (U = 2.3 eV on Co)", "program": "dft", "known_error": "In our tests on 74 crystals, none a known magnet or with a U, 83 quadrupole couplings lay typically 10% from the measured ones, but small ones can be far off, and in four salts with nearly degenerate d orbitals Fe's Mössbauer splittings were mostly 1.6 to 3 times too large."}, "notes": ["The gradients are for atoms at rest. Vzz is the tensor's principal value of largest size. A coupling is the size of eQVzz/h, for the isotope's tabulated quadrupole moment Q (Stone, IAEA, INDC(NDS)-0833, 2021). A site's number counts its element's sites in the structure's order.", "The gradients are those of the magnetic state, whose order, uneven filling of the orbitals or slight distortion can give a site a gradient or an asymmetry that the structure's symmetry forbids. Where it makes a site's atoms differ, the largest is given. An NQR line leaves out the hyperfine field of that order, which would split it.", "The remaining notes are on the crystal's structure and ground state.", "In our tests on oxides, the gap in r²SCAN with a U missed measured ones by 0.5 eV on average, and was about as often too wide as too narrow.", "r²SCAN+U can choose the wrong magnetic order, or give one to a crystal that really has none."], "caution": "Some of these results are doubtful; see the notes after them.", "structure": {"cell": {"a": 10.475, "b": 6.066, "c": 9.877, "beta": 111.35}, "sites": [["Co", "4e", 0.25, 0.25, 0], ["Co", "4i", 0.2518, 0, 0.2666], ["Co", "8j", 0.006, 0.2616, 0.2552], ["As", "2a", 0, 0, 0], ["As", "4i", 0.1887, 0, 0.5779], ["O", "4i", 0.1086, 0, 0.8887], ["O", "4i", 0.1251, 0, 0.3901], ["O", "4i", 0.3618, 0, 0.6287], ["O", "4i", 0.3681, 0, 0.1391], ["O", "8j", 0.1128, 0.2071, 0.1198], ["O", "8j", 0.1322, 0.2306, 0.6333]], "relaxed_in": "r²SCAN+U (U = 2.3 eV on Co)", "starting_structure": "a calculated one from the Materials Project"}, "values": {"sites": {"Co1": {"Vzz_1e21_V_per_m2": -10.2, "asymmetry": 0.35, "isotope": "59Co", "quadrupole_coupling_size_MHz": 104, "highest_NQR_line_MHz": 21.9}, "Co2": {"Vzz_1e21_V_per_m2": 11.3, "asymmetry": 0.61, "isotope": "59Co", "quadrupole_coupling_size_MHz": 115, "highest_NQR_line_MHz": 23.6}, "Co3": {"Vzz_1e21_V_per_m2": 9.74, "asymmetry": 0.53, "isotope": "59Co", "quadrupole_coupling_size_MHz": 99.0, "highest_NQR_line_MHz": 20.6}, "As1": {"Vzz_1e21_V_per_m2": -2.49, "asymmetry": 0.97, "isotope": "75As", "quadrupole_coupling_size_MHz": 18.7, "highest_NQR_line_MHz": 10.7}, "As2": {"Vzz_1e21_V_per_m2": 2.74, "asymmetry": 0.69, "Vzz_axis": "towards a neighbouring O", "isotope": "75As", "quadrupole_coupling_size_MHz": 20.6, "highest_NQR_line_MHz": 11.1}, "O1": {"Vzz_1e21_V_per_m2": 5.68, "asymmetry": 0.47, "isotope": "17O", "quadrupole_coupling_size_MHz": 3.51, "highest_NQR_line_MHz": 1.01}, "O2": {"Vzz_1e21_V_per_m2": 12.3, "asymmetry": 0.02, "isotope": "17O", "quadrupole_coupling_size_MHz": 7.63, "highest_NQR_line_MHz": 2.29}, "O3": {"Vzz_1e21_V_per_m2": 13.5, "asymmetry": 0.27, "isotope": "17O", "quadrupole_coupling_size_MHz": 8.35, "highest_NQR_line_MHz": 2.47}, "O4": {"Vzz_1e21_V_per_m2": -2.8, "asymmetry": 0.21, "isotope": "17O", "quadrupole_coupling_size_MHz": 1.73, "highest_NQR_line_MHz": 0.515}, "O5": {"Vzz_1e21_V_per_m2": 6.23, "asymmetry": 0.11, "isotope": "17O", "quadrupole_coupling_size_MHz": 3.86, "highest_NQR_line_MHz": 1.15}, "O6": {"Vzz_1e21_V_per_m2": 14.1, "asymmetry": 0.4, "isotope": "17O", "quadrupole_coupling_size_MHz": 8.7, "highest_NQR_line_MHz": 2.53}}}, "ground_state": {"method": "r²SCAN+U", "program": "dft", "energy_above_hull_meV_per_atom": 48, "magnetic_order": "antiferromagnetic", "kind_of_order_is_decided_in_this_method": false}, "notes_on_the_results": {"notes": ["By Löwdin's projections, As1's p orbital along the axis of Vzz holds 0.69 electrons, and the two across it 0.68 each on average; As2's p orbital along the axis of Vzz holds 0.68 electrons, and the two across it 0.66 each on average. These counts move charge from anions to cations, so they compare only between sites with like neighbours, and to about 0.03 electron. In our tests an imbalance of under 0.2 electron followed the gradient poorly.", "Where the asymmetry is near 1, Vzz's sign and axis say little.", "The remaining notes are on the crystal's structure and ground state.", "The magnetic order is undecided, since the lowest states are too close to rank with confidence.", "The electrons with a U may settle in several states, and this is the lowest that a search found in this cell."]}, "run_times": {"this_property": ["r²SCAN+U single point with electric field gradients, 2 runs (54 atoms, spin-polarised): 4.1 min (98 k-points) and 23 min (200 k-points) on 16 vCPUs (AMD EPYC).", "r²SCAN+U single point (54 atoms, 192 k-points, spin-polarised): 5.3 min on 32 vCPUs (AMD EPYC).", "Together these used 9.9 vCPU-hours."]}}